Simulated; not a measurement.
{"material": "amorphous B₆₅La₂₃Si₁₂ oxynitride with 10% N", "family": "silicate glasses and oxynitrides", "design": {"base": "B", "second": "Si", "second_percent": 12, "third": "La", "third_percent": 23, "fourth": null, "fourth_percent": 0, "nitrogen": 10}, "nominal_atomic_percent": {"B": 26.15, "La": 9.25, "N": 5.98, "O": 53.79, "Si": 4.83}, "method": "One cell of this glass, which learned potentials quenched from the melt and DFT then relaxed. One cell's values scatter about the glass's. Springs kept the hot anions from pairing. So fast a quench leaves more disorder than a real glass has, and the composition may really crystallise or unmix. VASP then calculated the cells in r²SCAN+rVV10 at one k-point, without spin. A cell counts as relaxed if no force is over 0.15 eV/Å. A learned potential proposes how the ions follow a strain or a field, and directions in which it slides are pinned. That can leave one cell's modulus a fifth too high. The moduli are Voigt's averages, an upper bound. Neighbours are counted within 1.32 times the cation's usual distance to its three nearest anions, and their means are over the cations. The mean bond length averages each kind of bond's median. The formation energy is from the elements' crystals and molecules, whose runs had their own cutoff and k-meshes, with no correction. The electrons' responses are plain r²SCAN's. The spectrum is of independent electrons on a finer mesh, with the empty bands raised by HSE06's shift. Tauc's line is fitted where α is 30,000 to 200,000 per cm, and no gap is given where it ends well below the cells' lowest transitions. The index is at 633 nm, from ε∞ in a finite field, with that spectrum's dispersion.", "check_against_measurements": {"summary": "Against measurements on dense films and bulk glasses of oxides and oxynitrides, this method's mean error, and its root-mean-square error in a change, were: density 1% low and 5% (45 cases); Young's modulus 18% low and 21% (29 cases); index 1% high and 3% (34 cases); dielectric constant κ 3% low and 37% (76 cases); Tauc gap 13% low and 23% (31 cases, and 1 with no value). Over amorphous materials of all sorts, they were 1% high and 2% for 50 bond lengths, and 1% high and 13% for 53 coordination numbers. No formation energy or thermal conductivity was compared.", "properties": {"density": {"bar": "met", "least_change_taken_as_resolved": "12%"}, "Young's modulus": {"bar": "missed, with an error in a change of 21% (23% among films), against a bar of 11% and 64% for predicting no change", "least_change_taken_as_resolved": "26%"}, "refractive index": {"bar": "missed, with an error in a change of 4.1% among films, against a bar of 3.5% and 19% for predicting no change", "least_change_taken_as_resolved": "7%"}, "dielectric constant κ": {"bar": "missed, with an error in a change of 37% (45% among films), against a bar of 15% and 90% for predicting no change", "least_change_taken_as_resolved": "57%"}, "Tauc gap": {"bar": "missed, with an error in a change of 23%, against a bar of 9% and 39% for predicting no change", "least_change_taken_as_resolved": "26%"}, "mean bond length": {"bar": "missed, with an error in a change of 2.7% among films, against a bar of 2% and 22% for predicting no change", "least_change_taken_as_resolved": "4%"}, "mean coordination number": {"bar": "missed, with an error in a change of 13% (15% among films), against a bar of 10% and 69% for predicting no change", "least_change_taken_as_resolved": "17%"}}}, "atoms_in_the_cell": {"B": 26, "La": 10, "N": 6, "O": 53, "Si": 4}, "density_g_per_cm3": 3.731, "youngs_modulus_gpa": 62.846, "mean_coordination": 4.35, "mean_bond_length_angstrom": 1.906, "formation_energy_ev_per_atom": -2.764, "bulk_modulus_gpa": 37.583, "shear_modulus_gpa": 25.729, "failures": [], "structure_from_the_learned_potential": {"cubic_cell_side_angstrom": 10.612, "positions_angstrom": {"B": [[4.955, 9.464, 0.236], [1.547, 9.411, 9.089], [6.078, 2.513, 3.716], [1.498, 4.198, 0.675], [5.335, 0.328, 4.304], [9.18, 3.186, 8.882], [3.627, 1.991, 4.656], [5.025, 4.494, 4.545], [5.208, 6.798, 5.482], [1.171, 6.26, 2.856], [10.481, 4.915, 9.837], [6.006, 4.283, 0.517], [6.775, 5.541, 9.118], [6.078, 4.906, 6.802], [5.385, 3.549, 8.816], [7.133, 9.452, 3.667], [2.592, 1.66, 2.457], [8.63, 4.569, 5.918], [1.03, 8.471, 2.071], [1.144, 8.013, 7.01], [7.956, 7.13, 2.934], [8.313, 1.123, 3.215], [10.304, 9.89, 0.381], [4.431, 3.054, 6.663], [5.835, 9.232, 5.813], [7.105, 9.845, 7.944]], "La": [[8.625, 4.317, 2.687], [7.99, 7.945, 10.579], [0.321, 0.129, 3.678], [9.739, 0.3, 8.453], [1.317, 5.611, 5.526], [8.403, 7.352, 6.415], [4.077, 7.904, 2.916], [2.77, 1.093, 10.14], [7.04, 1.251, 0.136], [4.366, 7.769, 8.503]], "N": [[6.207, 4.542, 8.243], [8.971, 10.175, 0.064], [5.107, 4.085, 6.012], [0.878, 10.07, 10.152], [4.973, 1.719, 4.118], [3.349, 2.316, 6.007]], "O": [[7.463, 6.625, 8.657], [5.092, 5.981, 4.4], [9.82, 0.846, 5.805], [1.603, 1.144, 1.75], [0.227, 5.433, 3.362], [0.229, 7.812, 6.01], [2.56, 1.53, 3.849], [2.89, 9.567, 8.895], [8.3, 10.386, 3.453], [7.416, 5.043, 6.203], [2.153, 3.699, 10.157], [7.087, 3.578, 1.113], [3.599, 2.384, 1.822], [1.481, 1.582, 8.05], [9.481, 1.763, 2.932], [8.345, 6.482, 1.781], [7.18, 1.897, 3.147], [9.38, 4.535, 9.16], [9.715, 5.287, 6.247], [4.891, 8.128, 5.332], [8.288, 9.113, 8.029], [2.311, 7.314, 7.038], [5.865, 10.139, 3.307], [3.774, 4.097, 3.837], [10.567, 9.276, 1.681], [6.073, 9.133, 7.253], [0.145, 4.474, 0.528], [0.75, 8.854, 8.062], [6.162, 3.869, 3.815], [9.342, 2.746, 7.567], [2.187, 4.471, 1.79], [5.997, 8.968, 10.078], [1.922, 9.038, 2.921], [8.976, 2.272, 9.806], [2.129, 4.13, 7.536], [2.33, 6.477, 3.582], [6.464, 5.504, 10.453], [5.151, 10.447, 5.538], [5.374, 3.269, 10.153], [3.549, 5.759, 9.194], [0.83, 5.662, 9.203], [4.096, 8.546, 0.761], [0.938, 7.134, 1.77], [8.184, 6.559, 4.12], [8.798, 3.369, 5.172], [7.244, 8.328, 2.732], [7.102, 9.068, 5.082], [4.556, 2.764, 8.025], [7.085, 0.484, 8.43], [4.892, 4.731, 1.443], [5.588, 6.372, 6.705], [4.809, 0.212, 0.34], [0.742, 2.94, 5.801]], "Si": [[1.928, 2.585, 6.91], [2.278, 4.892, 8.974], [3.725, 3.982, 2.207], [9.811, 2.412, 6.034]]}}, "structure_relaxed_by_dft": {"cubic_cell_side_angstrom": 10.65, "positions_angstrom": {"B": [[4.959, 9.525, 0.243], [1.498, 9.44, 9.159], [6.096, 2.515, 3.724], [1.546, 4.218, 0.673], [5.336, 0.335, 4.303], [9.244, 3.196, 8.88], [3.647, 2.014, 4.681], [5.062, 4.502, 4.573], [5.252, 6.803, 5.513], [1.155, 6.258, 2.87], [10.572, 4.92, 9.854], [6.054, 4.309, 0.518], [6.839, 5.551, 9.145], [6.143, 4.899, 6.828], [5.427, 3.574, 8.855], [7.145, 9.488, 3.687], [2.6, 1.674, 2.479], [8.689, 4.559, 5.926], [0.966, 8.469, 2.082], [1.094, 8.051, 7.053], [7.971, 7.16, 2.953], [8.322, 1.118, 3.209], [10.295, 9.928, 0.383], [4.459, 3.083, 6.698], [5.826, 9.271, 5.835], [7.119, 9.892, 7.964]], "La": [[8.664, 4.341, 2.704], [7.948, 7.962, 10.64], [0.306, 0.14, 3.66], [9.742, 0.296, 8.482], [1.305, 5.636, 5.556], [8.406, 7.349, 6.445], [4.021, 7.974, 3.008], [2.787, 1.082, 10.187], [7.114, 1.296, 0.157], [4.327, 7.829, 8.409]], "N": [[6.268, 4.552, 8.273], [8.958, 10.209, 0.057], [5.148, 4.104, 6.041], [0.834, 10.134, 10.201], [4.991, 1.725, 4.134], [3.378, 2.348, 6.034]], "O": [[7.566, 6.622, 8.694], [5.115, 5.998, 4.426], [9.906, 0.846, 5.794], [1.61, 1.151, 1.766], [0.219, 5.415, 3.372], [0.172, 7.836, 6.064], [2.576, 1.533, 3.873], [2.853, 9.567, 8.984], [8.32, 10.423, 3.487], [7.473, 5.014, 6.217], [2.225, 3.734, 10.191], [7.145, 3.614, 1.124], [3.606, 2.392, 1.833], [1.504, 1.601, 8.087], [9.486, 1.747, 2.876], [8.364, 6.519, 1.794], [7.19, 1.89, 3.137], [9.496, 4.535, 9.136], [9.769, 5.287, 6.255], [4.885, 8.133, 5.401], [8.297, 9.151, 8.013], [2.287, 7.384, 7.04], [5.887, 10.185, 3.313], [3.803, 4.099, 3.857], [10.55, 9.27, 1.661], [6.062, 9.212, 7.276], [0.188, 4.465, 0.506], [0.704, 8.871, 8.13], [6.193, 3.873, 3.833], [9.378, 2.727, 7.567], [2.227, 4.497, 1.795], [5.906, 8.88, 10.106], [1.829, 9.041, 2.971], [9.02, 2.288, 9.813], [2.149, 4.158, 7.561], [2.308, 6.493, 3.61], [6.514, 5.532, 10.484], [5.105, 10.462, 5.524], [5.431, 3.298, 10.194], [3.605, 5.803, 9.151], [0.89, 5.699, 9.255], [4.094, 8.748, 0.956], [0.919, 7.128, 1.777], [8.198, 6.577, 4.139], [8.87, 3.362, 5.164], [7.264, 8.364, 2.75], [7.09, 9.101, 5.106], [4.572, 2.803, 8.072], [7.113, 0.481, 8.483], [4.934, 4.729, 1.449], [5.687, 6.391, 6.725], [4.89, 0.251, 0.219], [0.768, 2.959, 5.835]], "Si": [[1.96, 2.606, 6.944], [2.33, 4.919, 9.0], [3.763, 3.993, 2.221], [9.877, 2.413, 6.043]]}}, "run_times": ["melt and quench on the learned potential PET-MAD-S 1.6 (with VASP's single points, to correct its pressure), 6 runs (97 to 102 atoms): 3,754 to 4,900 s each on 4 vCPUs (AMD EPYC, Intel Xeon).", "r²SCAN+rVV10 relaxation in VASP, 6 runs (97 to 102 atoms): 274 to 874 s each on 16 vCPUs (AMD EPYC, Intel Xeon).", "r²SCAN response to a field in VASP, 4 runs (97 to 102 atoms): 1,071 to 2,603 s each on 16 vCPUs (AMD EPYC, Intel Xeon).", "r²SCAN+rVV10 force constants in VASP, 4 runs (97 to 102 atoms): 564 to 911 s each on 16 vCPUs (AMD EPYC, Intel Xeon).", "r²SCAN+rVV10 elastic constants in VASP, 6 runs (97 to 102 atoms): 935 to 1,366 s each on 16 vCPUs (AMD EPYC, Intel Xeon).", "HSE06 levels in VASP, 4 runs (97 to 102 atoms): 123 to 292 s each on 16 vCPUs (AMD EPYC, Intel Xeon).", "r²SCAN optical spectrum in VASP, 4 runs (97 to 102 atoms): 552 to 635 s each on 16 vCPUs (AMD EPYC, Intel Xeon).", "r²SCAN response to a field in VASP (again, by damped steps, as the Born charges had missed their sum rule) (102 atoms): 1,475 s on 16 vCPUs (Intel Xeon)."]}